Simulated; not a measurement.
{"formula": "MgCoO(PO4)", "space_group": "P-1", "property": "Bader charges", "method": {"name": "r²SCAN+U (U = 2.3 eV on Co), with Bader's analysis of the density", "program": "our DFT code", "known_error": "In our tests on over 100 crystals, our DFT code's and VASP's mean charges of an element differed by 0.01 e in the median, and by about 0.3 e at most, in perchlorates, where our DFT code's match a calculation with all the electrons."}, "notes": ["Sites are numbered by element in the order of the structure's list, and are given only where an element's atoms differ by 0.05 e or more.", "A Bader charge is not an oxidation state: in a salt it's usually smaller, and in an alloy it also counts how the atoms share the space.", "Our own script averages the atoms' charges, and gives any maximum of the density on a bond between two like atoms of a non-metal or metalloid to those atoms.", "The remaining notes are on the crystal's structure and ground state.", "In our tests on oxides, the gap in r²SCAN with a U missed measured ones by 0.5 eV on average, and was about as often too wide as too narrow.", "r²SCAN+U can choose the wrong magnetic order, or give one to a crystal that really has none."], "structure": {"cell": {"a": 5.253, "b": 5.473, "c": 6.73, "alpha": 106.04, "beta": 106.29, "gamma": 97.57}, "sites": [["Mg", "2i", 0.2485, 0.6224, 0.2336], ["Co", "1a", 0, 0, 0], ["Co", "1b", 0, 0, 0.5], ["P", "2i", 0.3301, 0.6104, 0.7439], ["O", "2i", 0.0891, 0.9346, 0.2536], ["O", "2i", 0.1396, 0.6445, 0.8865], ["O", "2i", 0.2363, 0.7229, 0.5579], ["O", "2i", 0.3327, 0.3185, 0.6534], ["O", "2i", 0.3704, 0.2726, 0.1142]], "relaxed_in": "r²SCAN+U (U = 2.3 eV on Co)", "starting_structure": "a calculated one from the Alexandria database"}, "values": {"mean_charges_e": {"Mg": 1.78, "Co": 1.8, "P": 3.87, "O": -1.49}, "charges_of_unlike_sites_e": {"O1": -1.17, "O2": -1.59, "O3": -1.57, "O4": -1.55, "O5": -1.57}, "mean_basin_volumes_Å3": {"Mg": 4.9, "Co": 7.9, "P": 2.8, "O": 14.3}}, "ground_state": {"method": "r²SCAN+U", "program": "our DFT code", "energy_above_hull_meV_per_atom": 61, "magnetic_order": "ferrimagnetic", "kind_of_order_is_decided_in_this_method": false}, "notes_on_the_results": {"notes": ["The remaining notes are on the crystal's structure and ground state.", "Its opposed Co moments are equal, as in an antiferromagnet, and it counts as ferrimagnetic only because no symmetry relates their sites."]}, "run_times": {"this_property": ["Our DFT code, r²SCAN+U single point with Bader charges (16 atoms, 280 k-points, spin-polarised): 55 s on 16 vCPUs (AMD EPYC)."]}}